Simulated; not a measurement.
{"formula": "GeSi7", "space_group": "P-43m", "property": "self-trapping of a carrier as a small polaron", "of": {"carrier": "electron"}, "method": {"name": "r²SCAN supercell at one k-point, searched from several distortions in PBEsol, with the carrier's self-interaction avoided by taking its energy from an orbital of the distorted, neutral cell and its forces from a run with a twentieth of it", "program": "VASP 6.6.1, with our DFT code for the permittivities", "known_error": "In 34 cases in oxides and halides, of which only three were free holes, it agreed with measurement on whether a carrier traps itself."}, "notes": ["A starting distortion around a single atom was calculated for Si, and for no other element."], "structure": {"cell": {"a": 5.469}, "sites": [["Ge", "1a", 0, 0, 0], ["Si", "3c", 0, 0.5, 0.5], ["Si", "4e", 0.2525, 0.2525, 0.2525]], "relaxed_in": "r²SCAN", "starting_structure": "a calculated one from the Materials Project"}, "values": {"trapping_energy_eV": 0.0}, "ground_state": {"method": "r²SCAN", "program": "our DFT code", "energy_above_hull_meV_per_atom": 4, "magnetic_order": "none"}, "notes_on_the_results": {"notes": ["The supercell has 48 atoms, and its images lie 9.5 Å apart. In that cell, at one mean-value k-point, away from Γ, VASP relaxed two starting distortions with PBEsol, in which none bound the electron, and then the likeliest of them with r²SCAN. In r²SCAN, at that k-point, the undistorted cell's lowest empty orbital is 80% on Si and 20% on Ge, counting only what lies within spheres about the atoms, which would miss much of it if it is s-like.", "No self-trapped electron was found. From the likeliest starting structure it spread too far to count as localised in both functionals, even when the forces that it exerts on the atoms were artificially increased. So the trapping energy is given as 0. A large polaron, wider than the cell, isn't ruled out.", "The remaining notes are on the crystal's structure and ground state.", "At its size, the gap in r²SCAN is typically 20 to 40% too narrow, by our tests, and can be under half the real one."]}, "run_times": {"this_property": ["Our DFT code, r²SCAN single point (8 atoms, 54 k-points): 7 s on 4 vCPUs (Intel Xeon Platinum 8259CL).", "Our DFT code, r²SCAN DFPT Γ-point phonons, permittivity and Born charges with their ground state (8 atoms, 256 k-points, further k-points of its own for the field's response): 77 s on 4 vCPUs (Intel Xeon 6975P-C)."]}}